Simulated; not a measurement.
{"formula": "CaC2O2N2", "space_group": "R3c", "property": "large polarons", "method": {"name": "r²SCAN, by Fröhlich's model and Feynman's solution of it, from the band masses, the Born charges and the vibrations at Γ", "program": "dft", "known_error": "In our tests on six simple semiconductors and halides, the electrons' coupling lay within 20% of the value that follows from measurements in five (listed by Devreese, arXiv:cond-mat/0004497) and was half of it in CuCl (whose measured phonon we took from memory), and holes, edges of d or f bands and compounds of Pb, Bi or Po weren't tested."}, "notes": ["Masses are in electron masses, at the polar phonons' energy from each band edge, and α is the Fröhlich coupling. The model leaves out short-range forces, which can trap a carrier whatever its α.", "Here k is in the reciprocal vectors of the cell that is given.", "The remaining notes are on the crystal's structure and ground state.", "The gap in r²SCAN is typically 20 to 30% too narrow, by our tests."], "caution": "Some of these results are doubtful; see the notes after them.", "values": {"electron_frohlich_coupling": 7.97, "electron_polaron_binding_meV": null, "electron_polaron_mass_m_e": null, "hole_frohlich_coupling": 8.52, "hole_polaron_binding_meV": null, "hole_polaron_mass_m_e": null, "mean_longitudinal_polar_phonon_meV": 44}, "structure": {"cell": {"a": 11.503, "c": 12.074}, "sites": [["Ca", "18b", 0.0063, 0.3585, 0], ["C", "18b", 0.122, 0.0158, 0.1428], ["C", "18b", 0.1307, 0.0441, 0.883], ["O", "18b", 0.1261, 0.4242, 0.8152], ["O", "18b", 0.1663, 0.4086, 0.5448], ["N", "18b", 0.0165, 0.1263, 0.6417], ["N", "18b", 0.0461, 0.1353, 0.3842]], "relaxed_in": "r²SCAN", "starting_structure": "a calculated one from the Materials Project"}, "ground_state": {"method": "r²SCAN", "program": "dft", "energy_above_hull_meV_per_atom": 6, "magnetic_order": "none"}, "notes_on_the_results": {"notes": ["ε∞ is 3.14 and ε₀ is 9.82, and 1/ε∞ − 1/ε₀, as a mean over directions, is 0.219. The longitudinal polar modes that screen most lie between 18 and 197 meV. One mean stands for them only roughly.", "Electrons, at the zone-boundary point k = (0.5, 0.5, 0): the conductivity mass is 3.1, and α uses ⟨√m⟩² = 3.9. Summed over the polar modes, α is 7.97, and with a mean phonon of 45 meV the length √(ħ/2mω) is 4.7 Å. The polaron is bound by 434 meV, and its mass is 240. With the band's anisotropy, the coupling adds to the polaron's mass, to first order, as α = 11.97 would in a round band. By direction and band, the masses run from about 1.3 to 26 or more, so one mass stands for them only roughly. The polaron's binding and mass count as no value, since so strongly coupled a carrier may well trap itself and hop, which a large polaron's model doesn't describe. At Γ the conduction bands are within 0.03 eV of this edge, which a parabola with that conductivity mass wouldn't be, so the electrons' values are rough.", "Holes, at Γ: the conductivity mass is 3.4, and α uses ⟨√m⟩² = 4.5, over 2 bands. Summed over the polar modes, α is 8.52, and with a mean phonon of 45 meV the length √(ħ/2mω) is 4.4 Å. The polaron is bound by 478 meV, and its mass is 330. With the band's anisotropy, the coupling adds to the polaron's mass, to first order, as α = 13.34 would in a round band. The bands' mixing, which is left out, would make the polaron heavier. By direction and band, the masses run from about 1.2 to 23 or more, so one mass stands for them only roughly. The polaron's binding and mass count as no value, since so strongly coupled a carrier may well trap itself and hop, which a large polaron's model doesn't describe. Many carriers would lie further from the edge than the band was followed, so the conductivity mass and the polaron's mass are rough.", "Each band within 0.12 eV of an edge is calculated out to 0.4 Å⁻¹ from it, and interpolated smoothly between the calculated directions. The conductivity mass is from the carriers' mean squared speed in those bands, by Boltzmann's weights. Their kT is set to two fifths of the phonons' energy, so that a parabolic band's current would be carried at that energy.", "For the coupling and the range of masses, a band is taken as a parabola in each direction, which understates α and the polaron's mass where it flattens further out. Where it doesn't reach the phonons' energy, the parabola is fitted where it comes nearest to that, and is rough. In the coupling, a split-off band counts by its Boltzmann factor at 300 K, or is left out if it's over 0.04 eV away and flat in some direction. A polaron's mass is the conductivity mass times the factor that Feynman's whole solution gives for the ellipsoid that best fits its band.", "The stiffness against its softest strain is too small, or too uncertain, to tell whether the structure is mechanically stable."]}, "run_times": {"this_property": ["r²SCAN DFPT Γ-point phonons, permittivity and Born charges with their ground state (42 atoms, 3×3×3 k-mesh, further k-points of its own for the field's response): 2.7 min on 16 vCPUs (AMD EPYC).", "r²SCAN single point with band energies, 6 runs (42 atoms, 3×3×3 k-mesh): from 15 s (bands at 15 k-points) to 71 s (bands at 105 k-points) on 16 vCPUs (AMD EPYC), summing to 2.9 min.", "r²SCAN single point with band energies, 10 runs (42 atoms, 3×3×3 k-mesh, bands at 15 k-points): 37 s to 1.9 min each on 4 vCPUs (Intel Xeon), summing to 13 min.", "Together these used 2.3 vCPU-hours."]}}